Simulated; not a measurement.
{"title": "On NiCl₂(10-14) with one added NiCl₂ unit, one Ni atom takes 1 PEt₃", "sort": "ligand addition", "process": "A model of a step in thermal atomic layer etching. Materials and reagents are varied systematically, so this pair needn't be a known or workable etch.", "surface": "NiCl₂(10-14) with one added NiCl₂ unit. The reacting atom is the added Ni. As prepared it has 4 Cl as neighbours, of which 1 Cl is terminal. But the starting surface here is a rebuilt form that a search found, 0.07 eV below the prepared one in r²SCAN+rVV10, in which the Ni atom has moved 2.9 Å and has 4 Cl as neighbours.", "notation": "Each energy is that of its equation's right side less the left, so it's negative where energy is released. What isn't in square brackets is a gas. PEt₃ is triethylphosphine.", "series": [{"series": "On chlorides, heavier halides and chlorinated surfaces, a metal atom takes 1 PEt₃", "what_changes": "the surface", "here": "NiCl₂(10-14) with one added NiCl₂ unit"}, {"series": "On NiCl₂(10-14) with one added NiCl₂ unit, one Ni atom takes 1 of a neutral base", "what_changes": "the ligand", "here": "PEt₃"}, {"series": "On NiCl₂(10-14) with one added NiCl₂ unit, one Ni atom takes one PEt₃ after another", "what_changes": "their number", "here": 1}], "method": {"slab": "The slab was cut from the crystal, at r²SCAN+rVV10's lattice, as a stoichiometric and nonpolar one whose ending the learned potential PET-MAD chose. Both its sides were relaxed in r²SCAN+rVV10 before its lowest atoms were held. One formula unit was then put on top, in the lowest place that the potential found, as a model of a rough surface. Its ions start in high spin, all parallel. The searches for lower electronic states keep that order, and no Hubbard U is used. For this record DFT relaxed all but the 18 held atoms of the slab's 75 (Ni₂₅Cl₅₀), in a periodic cell of 12.48 by 12.48 Å at 112° (1.44 nm²) that is 30 Å high.", "dft": "Plane-wave PAW DFT in our DFT code, with a cutoff of 570 eV (around which the plane waves fade out), the Γ point alone, Gaussian smearing of 0.02 eV and a dipole correction. Each gas is one molecule in a box, at the same cutoff. Structures were converged on r²SCAN+rVV10's own forces, to 0.03 eV/Å unless a doubt says otherwise, by our optimiser, in which a learned potential only chooses the next point. Each energy is then a single point with a search for lower electronic states, magnetic ones included. The values in HSE06-D3(BJ), rev-vdW-DF2, RPBE and ωB97M-V are such single points on r²SCAN+rVV10's structures, and not those methods' own minima or saddles. RPBE has no dispersion term, so can put a state that dispersion binds, as it does a large adsorbed molecule, far too high.", "search": "Each changed surface was searched with the potential PET-MAD-S 1.6, learned from r²SCAN without spin, with D3(BJ) added, in 480 relaxations from random starts, short hot dynamics, ligands placed anew and hops of anions. That potential was shown Mg in place of Ni, and Zn for the reacting atom, and in a second search Ni itself there, for low spin. The lowest forms were then annealed and ranked again by a second learned potential, for further starts. Only forms in which every ligand is whole and bonded to the reacting atom, and no other metal atom has moved by over 1.6 Å, were counted. Those counts include a deeper search, from new starts and with more moves of anions, for the surface without its Ni atom and 2 Cl. The vacancy was also searched without the limit on moves, which gained 0.1 eV at most. More starts were then made from these states' forms and their relatives' (with other ligands, or more or fewer, on this slab or a like one), and most were first relaxed and ranked with a second learned potential. Such a start led DFT to the given form of [the starting surface]. This record's counts and times leave out that ranking, and the starts that weren't kept. Molecules' shapes and spins were searched with the learned potential OrbMol-v2. DFT relaxed the lowest one or few of each, and its own lowest is given. A lower form may exist.", "crystal": "The bulk crystal is NiCl₂ in the space group R-3m, relaxed in r²SCAN+rVV10, with a 7×7×7 mesh of k-points. It starts as a ferromagnet, and its largest moment in μB ends at 1.7 in HSE06-D3(BJ), 1.5 in RPBE, 1.4 in rev-vdW-DF2, 1.6 in r²SCAN+rVV10 and 1.7 in ωB97M-V."}, "known_errors": ["This sort of step hasn't been checked against measurements on surfaces.", "A search with twice the effort and another seed led DFT to a form of one of the changed surfaces over 0.1 eV lower in 11 of 46 repeated cases (by up to 1.33 eV). Those repeats were made without any deeper search. On halides, slabs with 1.5 to 2.1 times the atoms changed 12 cases' energies by 0.076 eV on average (2.1% of their mean size), and by at most 0.22. VASP, on the same structures and where it found the same total moments, changed 26 cases' energies by 0.035 eV on average (1.3% of their mean size), and by at most 0.18. A finer k-mesh changed 24 cases' energies by 0.007 eV on average (0.2% of their mean size), and by at most 0.08.", "With two or more ligands on the atom, one search alone can miss a far lower form. ", "Molecules and crystals passed our check of the changes between like cases, against measured or tabulated enthalpies, which include the vibrations that these energies lack. r²SCAN+rVV10's mean errors, with their shares of the enthalpies' mean size, were 0.17 eV (5%) for 19 sublimations of halides, 0.10 eV (9%) for 13 gaseous dimers and adducts, 0.31 eV (33%) for 9 gas reactions that each exchange two to four F for Cl (half of it from InF₃ alone) and 0.33 eV (35%) for 4 reactions that form gaseous acetylacetonates. In the first two groups its values mostly lie above the enthalpies. On r²SCAN+rVV10's structures the four shares were 4, 8, 50 and 52% in HSE06-D3(BJ); 11, 10, 39 and 46% in rev-vdW-DF2; 43, 42, 41 and 53% in RPBE; 4, 5, 35 and 24% in ωB97M-V.", "Energies are electronic ones, extrapolated to no smearing, with no zero-point, thermal or entropy terms and no spin–orbit coupling. They hold for this slab and coverage, and the slab's size wasn't varied for this case.", "These are differences between minima. No barrier was calculated, nor any decomposition of the ligands, and each gas is the one written molecule, though some would condense or form larger ones."], "doubts": ["Some of these results are doubtful; see the notes after them."], "values": [{"quantity": "energy to take up the last ligand", "definition": "[the starting surface] + PEt₃ → [the surface with 1 PEt₃ on its Ni atom]", "eV": {"r²SCAN+rVV10": -2.52, "HSE06-D3(BJ)": -2.52, "rev-vdW-DF2": -2.45, "RPBE": -1.29, "ωB97M-V": -2.43}, "agreement": "The 4 methods with dispersion agree on the sign, and span 0.09 eV, or 4% of r²SCAN+rVV10's value. RPBE, without dispersion, has the same sign as r²SCAN+rVV10."}, {"quantity": "energy for the atom to leave with its ligands", "definition": "[the surface with 1 PEt₃ on its Ni atom] → [the surface without its Ni atom and 2 Cl] + NiCl₂(PEt₃)", "eV": {"r²SCAN+rVV10": 2.22, "HSE06-D3(BJ)": 2.42, "rev-vdW-DF2": 1.42, "RPBE": 0.02, "ωB97M-V": 2.47}, "agreement": "The 4 methods with dispersion agree on the sign, and span 1.05 eV, or 47% of r²SCAN+rVV10's value."}, {"quantity": "energy for the atom to leave as its plain halide", "definition": "[the starting surface] → [the surface without its Ni atom and 2 Cl] + NiCl₂", "eV": {"r²SCAN+rVV10": 1.54, "HSE06-D3(BJ)": 1.44, "rev-vdW-DF2": 1.03, "ωB97M-V": 1.49}}, {"quantity": "energy of the whole removal from this site", "definition": "[the starting surface] + PEt₃ → [the surface without its Ni atom and 2 Cl] + NiCl₂(PEt₃)", "eV": {"r²SCAN+rVV10": -0.3, "HSE06-D3(BJ)": -0.09, "rev-vdW-DF2": -1.02, "RPBE": -1.27, "ωB97M-V": 0.05}, "agreement": "The 4 methods with dispersion disagree on the sign, and span 1.07 eV, at least twice the size of r²SCAN+rVV10's value. RPBE, without dispersion, has the same sign as r²SCAN+rVV10."}, {"quantity": "energy of the whole removal from the bulk crystal", "definition": "[one Ni atom's share of the bulk crystal] + PEt₃ → NiCl₂(PEt₃)", "eV": {"r²SCAN+rVV10": 0.77, "HSE06-D3(BJ)": 1.02, "rev-vdW-DF2": -0.02, "RPBE": -0.52, "ωB97M-V": 1.17}, "agreement": "The 4 methods with dispersion lie on both sides of zero, and span 1.19 eV, or 155% of r²SCAN+rVV10's value. RPBE, without dispersion, has the opposite sign to r²SCAN+rVV10."}], "notes": ["For the surface with 1 PEt₃ on its Ni atom, a form whose total moment is 2 μB smaller lies only 0.27 eV higher in r²SCAN+rVV10. The other methods didn't calculate it.", "For NiCl₂(PEt₃), a form whose total moment is 2 μB larger lies only 0.02 eV higher in r²SCAN+rVV10. The other methods didn't calculate it.", "In rev-vdW-DF2 a slab has next to no gap where r²SCAN+rVV10 gives it one, so those values are less sure.", "HSE06-D3(BJ)'s values are less sure, since the program warned of the surface with 1 PEt₃ on its Ni atom (dispersion reference change).", "RPBE's values are less sure, since the program warned of the starting surface (lower energy magnetic state)."], "states": {"about": "All of these are r²SCAN+rVV10's, unless a key names another method. An atom's number is its place in the cell, and a bonded neighbour is any atom within about 1.3 times the sum of the covalent radii. Atoms' moments are Hirshfeld's. A slab's gap and edges are those of the whole thin slab at its k-points, surface states and underside included, so they aren't the material's own. Where a molecule has no bound empty level, its LUMO is a state of its box. The dipole is the whole cell's, and is positive where its positive end is on top. Numbers differ from state to state. Positions are those of the reacting atom, its ligands and their bonded neighbours, or of the atoms around a vacancy, with the vacuum along +z.", "each": [{"state": "the starting surface", "formula": "Ni₂₅Cl₅₀", "other_starts_relaxed_by_dft_lie_higher_by_eV": [0.07], "bonded_neighbours_Å": {"Ni73": "Cl74 2.17, Cl75 2.17, Cl66 2.31, Cl57 2.39"}, "bonds_that_tie_it_to_the_surface_Å": {"Ni73": [2.17, 2.17, 2.31, 2.39]}, "bader_charges_e": {"Ni73": 1.08}, "moments_muB": {"cell": 50.0, "Ni73": 1.66, "sizes on the other Ni": "1.59 to 1.62"}, "gap_eV": {"r²SCAN+rVV10": 1.29, "HSE06-D3(BJ)": 3.14}, "band_edges_from_the_vacuum_eV": {"r²SCAN+rVV10": {"highest_filled": -6.88, "lowest_empty": -5.59}, "HSE06-D3(BJ)": {"highest_filled": -7.68, "lowest_empty": -4.53}}, "dipole_e_Å": -0.1, "positions_Å": "Cl57 4.58 16.04 13.82; Cl66 2.78 13.38 14.08; Ni73 3.72 14.78 15.66; Cl74 5.49 13.60 16.13; Cl75 1.97 15.98 16.12"}, {"state": "the surface with 1 PEt₃ on its Ni atom", "formula": "Ni₂₅PC₆H₁₅Cl₅₀", "other_starts_relaxed_by_dft_lie_higher_by_eV": [0.0, 0.05, 0.1, 0.27, 0.34, 0.48], "bonded_neighbours_Å": {"Ni73": "Cl74 2.21, Cl75 2.22, Cl66 2.32, P76 2.23"}, "bonds_that_tie_it_to_the_surface_Å": {"Ni73": [2.21, 2.22, 2.32]}, "ligands'_bonds_to_metal_atoms_Å": ["PEt₃: P76–Ni73 2.23"], "rise_from_its_starting_place_Å": 0.43, "bader_charges_e": {"Ni73": 0.9, "P76": 1.74, "sum over the ligands": 0.38}, "moments_muB": {"cell": 50.0, "Ni73": 1.56, "sizes on the other Ni": "1.59 to 1.62"}, "gap_eV": {"r²SCAN+rVV10": 1.63, "HSE06-D3(BJ)": 3.48}, "band_edges_from_the_vacuum_eV": {"r²SCAN+rVV10": {"highest_filled": -5.73, "lowest_empty": -4.1}, "HSE06-D3(BJ)": {"highest_filled": -6.53, "lowest_empty": -3.05}}, "dipole_e_Å": 0.82, "positions_Å": "Cl66 2.73 13.28 13.88; Ni73 3.14 13.85 16.09; Cl74 5.34 13.62 16.11; Cl75 2.00 15.75 16.12; P76 1.98 12.14 16.95; C77 1.91 12.05 18.77; C78 1.23 13.27 19.39; C79 0.25 12.26 16.37; C80 -0.69 11.17 16.85; C81 2.63 10.53 16.38; C82 3.97 10.15 17.00; H83 2.94 11.96 19.12; H84 1.39 11.12 19.05; H85 1.27 13.21 20.48; H86 1.73 14.19 19.09; H87 0.19 13.34 19.09; H88 -0.10 13.25 16.67; H89 0.30 12.30 15.28; H90 -0.77 11.13 17.93; H91 -0.38 10.18 16.50; H92 -1.70 11.35 16.46; H93 1.87 9.76 16.58; H94 2.73 10.61 15.30; H95 4.72 10.92 16.83; H96 3.89 9.97 18.07; H97 4.34 9.23 16.54"}, {"state": "PEt₃", "formula": "PC₆H₁₅", "other_starts_relaxed_by_dft_lie_higher_by_eV": [0.1], "bader_charges_e": {"P1": 1.51}}, {"state": "the surface without its Ni atom and 2 Cl", "formula": "Ni₂₄Cl₄₈", "other_starts_relaxed_by_dft_lie_higher_by_eV": [0.0], "bonded_neighbours_Å": {"Cl57": "Ni16 2.41, Ni22 2.41, Ni23 2.41", "Cl65": "Ni22 2.30, Ni23 2.30", "Ni22": "Cl64 2.30, Cl65 2.30, Cl46 2.32, Cl55 2.41, Cl57 2.41", "Ni23": "Cl60 2.30, Cl65 2.30, Cl48 2.32, Cl72 2.41, Cl57 2.41", "Cl72": "Ni19 2.41, Ni23 2.41, Ni24 2.41", "Ni24": "Cl60 2.30, Cl61 2.30, Cl58 2.32, Cl72 2.41, Cl59 2.41", "Ni19": "Cl53 2.38, Cl50 2.39, Cl51 2.39, Cl58 2.39, Cl48 2.39, Cl72 2.41"}, "moments_muB": {"cell": 48.0, "sizes on the other Ni": "1.59 to 1.62"}, "gap_eV": {"r²SCAN+rVV10": 1.77, "HSE06-D3(BJ)": 3.66}, "dipole_e_Å": -0.01, "positions_Å": "Ni19 12.09 2.51 11.15; Ni22 6.80 3.92 13.48; Ni23 9.66 1.99 13.48; Ni24 12.52 0.06 13.48; Cl57 9.17 4.35 13.55; Cl65 7.41 1.73 13.86; Cl72 12.03 2.42 13.55"}, {"state": "NiCl₂(PEt₃)", "formula": "NiPC₆H₁₅Cl₂", "other_starts_relaxed_by_dft_lie_higher_by_eV": [0.02, 0.09, 0.09], "bonded_neighbours_Å": {"Ni1": "P4 2.06, Cl2 2.07, Cl3 2.08"}, "bader_charges_e": {"Ni1": 0.57, "Cl2": -0.58, "Cl3": -0.58, "P4": 1.94}, "homo_lumo_gap_eV": {"r²SCAN+rVV10": 1.51, "HSE06-D3(BJ)": 3.56}, "positions_Å": "Ni1 6.89 9.96 8.76; Cl2 6.23 8.34 9.87; Cl3 6.96 11.76 7.71; P4 8.94 9.73 8.83; C5 9.54 8.16 9.54; C6 9.25 6.94 8.67; C7 9.73 9.87 7.19; C8 11.24 9.67 7.19; C9 9.68 11.04 9.87; C10 9.03 11.14 11.25; H11 9.06 8.05 10.52; H12 10.61 8.28 9.71; H13 9.59 6.03 9.17; H14 8.18 6.84 8.50; H15 9.76 7.00 7.71; H16 9.23 9.14 6.54; H17 9.45 10.85 6.82; H18 11.75 10.41 7.81; H19 11.62 9.78 6.17; H20 11.53 8.68 7.54; H21 10.75 10.84 9.95; H22 9.55 11.97 9.31; H23 7.97 11.37 11.16; H24 9.13 10.21 11.81; H25 9.51 11.93 11.83"}, {"state": "NiCl₂", "formula": "NiCl₂", "bonded_neighbours_Å": {"Ni1": "Cl3 2.04, Cl2 2.04"}, "bader_charges_e": {"Ni1": 0.99, "Cl3": -0.49}, "moments_muB": {"molecule": 2.0, "Ni1": 1.55, "Cl2": 0.22, "Cl3": 0.22}}]}, "notes_on_the_results": {"doubts": ["The single point of NiCl₂(PEt₃) has a force of 0.18 eV/Å, where the run that made its structure had 0.00."]}, "run_times": ["r²SCAN+rVV10 relaxation in our DFT code, with the learned potential PET-MAD choosing the steps, 12 runs (72 to 97 atoms): 136 to 887 s each on 16 vCPUs (AMD EPYC, Intel Xeon, Intel Xeon 6975P-C).", "r²SCAN+rVV10 single point in our DFT code, with a search for lower electronic states, 12 runs (72 to 97 atoms): 109 to 458 s each on 16 vCPUs (AMD EPYC, AMD EPYC 9755, Intel Xeon, Intel Xeon 6975P-C).", "search for low forms with the learned potential PET-MAD and D3(BJ), 6 runs (72 to 97 atoms): 688 to 1,895 s each on 16 vCPUs (AMD EPYC, Intel Xeon).", "search for low forms with the learned potential PET-MAD and D3(BJ) (75 atoms): 799 s on 32 vCPUs (AMD EPYC).", "rev-vdW-DF2 single point in our DFT code, with a search for lower electronic states, 3 runs (72 to 97 atoms): 93 to 314 s each on 16 vCPUs (AMD EPYC, AMD EPYC 9755).", "RPBE single point in our DFT code, with a search for lower electronic states, 3 runs (72 to 97 atoms): 63 to 159 s each on 16 vCPUs (AMD EPYC, AMD EPYC 9755, Intel Xeon).", "HSE06-D3(BJ) single point in our DFT code, with a search for lower electronic states, 2 runs (75 to 97 atoms): 23 to 31 s each on one H100.", "ωB97M-V single point in our DFT code, with a search for lower electronic states, 2 runs (75 to 97 atoms): 65 to 84 s each on one H100.", "anneals by molecular dynamics, and relaxations with a learned potential, and not DFT, 3 runs (72 to 97 atoms): 84 to 115 s each on one shared H100.", "search for a molecule's low forms with the learned potential OrbMol-v2, 3 runs (3 to 25 atoms): 17 to 105 s each on 8 vCPUs (AMD EPYC, Intel Xeon).", "r²SCAN+rVV10 relaxation of a molecule in our DFT code, with the learned potential OrbMol-v2 choosing the steps, 7 runs (3 to 25 atoms): 30 to 648 s each on 16 vCPUs (AMD EPYC, Intel Xeon).", "r²SCAN+rVV10 single point of a molecule in our DFT code, with a search for lower electronic states, 3 runs (3 to 22 atoms): 62 to 88 s each on 8 vCPUs (AMD EPYC).", "rev-vdW-DF2 single point of a molecule in our DFT code, with a search for lower electronic states, 2 runs (3 to 22 atoms): 40 to 54 s each on 8 vCPUs (AMD EPYC).", "RPBE single point of a molecule in our DFT code, with a search for lower electronic states, 2 runs (3 to 22 atoms): 18 to 25 s each on 8 vCPUs (AMD EPYC).", "HSE06-D3(BJ) single point of a molecule in our DFT code, with a search for lower electronic states, 2 runs (3 to 22 atoms): 13 to 15 s each on one H200.", "ωB97M-V single point of a molecule in our DFT code, with a search for lower electronic states, 2 runs (3 to 22 atoms): 21 to 22 s each on one H200.", "HSE06-D3(BJ) single point in our DFT code, with a search for lower electronic states (72 atoms): 20 s on one H200.", "ωB97M-V single point in our DFT code, with a search for lower electronic states (72 atoms): 67 s on one H200.", "r²SCAN+rVV10 single point of a molecule in our DFT code, with a search for lower electronic states, 4 runs (25 atoms): 151 to 447 s each on 16 vCPUs (AMD EPYC, Intel Xeon).", "rev-vdW-DF2 single point of a molecule in our DFT code, with a search for lower electronic states (25 atoms): 50 s on 16 vCPUs (AMD EPYC).", "RPBE single point of a molecule in our DFT code, with a search for lower electronic states (25 atoms): 41 s on 16 vCPUs (Intel Xeon).", "HSE06-D3(BJ) single point of a molecule in our DFT code, with a search for lower electronic states (25 atoms): 520 s on 16 vCPUs (AMD EPYC 9755).", "a run of our DFT code that needed more memory (25 atoms): 578 s on 16 vCPUs (Intel Xeon).", "ωB97M-V single point of a molecule in our DFT code, with a search for lower electronic states (25 atoms): 926 s on 32 vCPUs (Intel Xeon).", "r²SCAN+rVV10 single point of the bulk crystal in our DFT code, with a search for lower electronic states (3 atoms): 4 s on 16 vCPUs (AMD EPYC).", "rev-vdW-DF2 single point of the bulk crystal in our DFT code, with a search for lower electronic states (3 atoms): 5 s on 16 vCPUs (AMD EPYC).", "RPBE single point of the bulk crystal in our DFT code, with a search for lower electronic states (3 atoms): 4 s on 16 vCPUs (AMD EPYC).", "HSE06-D3(BJ) single point of the bulk crystal in our DFT code, with a search for lower electronic states (3 atoms): 46 s on 16 vCPUs (AMD EPYC).", "ωB97M-V single point of the bulk crystal in our DFT code, with a search for lower electronic states (3 atoms): 14 s on one H200."]}